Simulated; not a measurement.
{"formula": "AgNiIrF6", "space_group": "P-31c", "property": "effective masses", "method": {"name": "r²SCAN+U without spin–orbit coupling or phonons, as the bare bands' conductivity masses, averaged over each edge's carriers at 300 K", "program": "The DFT code and BoltzTraP2 26.3.1"}, "notes": ["A carrier's mass is the harmonic mean over directions.", "The distance to the next band is the least at one k-point, among the states within 0.1 eV of the edge.", "Spin–orbit coupling on its heavy atoms can change the masses markedly.", "Spin–orbit coupling splits a degenerate valence top, and can make the holes' density-of-states mass lighter.", "The moments are held in their order, which a real crystal may have lost at 300 K. Another order, even of nearly the same energy, can halve or double a heavy mass.", "These masses can depend strongly on the U, and with the same U two codes differed by a quarter in one of our tests. Real carriers in such a crystal may hop as small polarons, which are left out.", "The remaining notes are on the crystal's structure and ground state.", "In our tests on five chlorides and bromides, the gap in r²SCAN with a U was up to 1.5 eV too narrow. We have tested no fluoride, whose gap may be several eV too narrow.", "With spin–orbit coupling a gap in r²SCAN+U is usually too narrow, so it needn't be nearer the real one than the gap without.", "r²SCAN+U can choose the wrong magnetic order, or give one to a crystal that really has none."], "caution": "Some of these results are doubtful; see the notes after them.", "values": {"electron_mass_mₑ": 0.58, "electron_masses_by_direction_mₑ": {"in the ab plane": 0.59, "along c": 0.58}, "electron_density_of_states_mass_mₑ": 0.57, "effective_density_of_conduction_states_at_300_K_per_cm3": 1.1e+19, "conduction_bottom_at": "Γ", "distance_to_the_next_conduction_band_of_its_spin_eV": 0.53, "hole_mass_mₑ": 7.9, "hole_masses_by_direction_mₑ": {"in the ab plane": 9.5, "along c": 5.9}, "hole_density_of_states_mass_mₑ": 11, "effective_density_of_valence_states_at_300_K_per_cm3": 9.8e+20, "valence_top_at": "Γ", "distance_to_the_next_valence_band_of_its_spin_eV": 0.0}, "structure": {"cell": {"a": 5.334, "c": 10.361}, "sites": [["Ag", "2b", 0, 0, 0], ["Ni", "2c", "1/3", "2/3", 0.25], ["Ir", "2d", "2/3", "1/3", 0.25], ["F", "12i", -0.0001, 0.3557, 0.6482]], "relaxed_in": "r²SCAN+U (U = 2.4 eV on Ni)", "starting_structure": "a calculated one from the Alexandria database"}, "ground_state": {"method": "r²SCAN+U", "program": "dft", "energy_above_hull_meV_per_atom": 51, "magnetic_order": "antiferromagnetic", "kind_of_order_is_decided_in_this_method": false}, "notes_on_the_results": {"notes": ["Two bands of one spin meet at the valence top, to within 5 meV.", "The remaining notes are on the crystal's structure and ground state.", "The magnetic order is undecided, since the lowest states are too close to rank with confidence.", "The gap depends on the order: in r²SCAN+U and on the same k-points, another state, with a net moment of 2.0 μB per formula unit, has a gap that is 0.05 eV narrower."], "on_the_method": {"known_error": "We have no test on magnets or on bands as narrow as its holes', whose masses depend strongly on the functional and the U, and whose real carriers often hop as small polarons."}}, "run_times": {"this_property": ["r²SCAN+U single point with band energies, 6 runs (18 atoms, 196 k-points, spin-polarised): from 17 s (bands at 35 k-points) to 93 s (bands at 320 k-points) on 16 vCPUs (AMD EPYC), summing to 4.7 min.", "BoltzTraP2, band interpolation and Boltzmann transport (18 atoms, 16 bands, 223 irreducible k-points): 10 s on 4 vCPUs (Intel Xeon).", "Together these used 75 vCPU-minutes."]}}